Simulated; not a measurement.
{"formula": "BeBr2", "space_group": "Ibam", "property": "phonon spectrum", "method": {"name": "harmonic phonons by finite displacements in r²SCAN+rVV10", "program": "The DFT code for the forces and phonopy 4.13 for the interpolation, with our own scripts for the force constants and sums", "known_error": "In our tests of r²SCAN on insulators without moments, the highest optical frequency at Γ, without any longitudinal shift, was typically 1.3% from the measured one (91 crystals) and the entropy at 298 K 1.2% (62), with nine in ten within about 6 and 4%, but one soft polar mode was 30% too low."}, "notes": ["The force constants are from frozen waves at 12 distinct wavevectors, on a superlattice that is at least 15 Å across.", "The LO–TO splitting is from Born charges and ε∞ found by perturbation theory with r²SCAN.", "The sums over the modes are given whether or not the crystal survives to each temperature, and leave out anharmonicity and thermal expansion.", "An instability between the calculated wavevectors could be missed, as could a weak one to a uniform strain.", "The Debye temperature is that of a Debye spectrum with the same mean frequency, and can lie far from the usual one, which rests on the sound waves.", "The dispersion's lines are in the reciprocal axes of the conventional cell, and run from Γ up to the wave that doubles the primitive cell. A point with * is interpolated, which is least sure for the lowest branches, and can make a real mode imaginary. At ζ = 0 the longitudinal modes have their shift for that direction.", "Wavevectors q are in the reciprocal axes of the conventional cell. After ≡ comes the shortest equivalent one.", "The remaining notes are on the crystal's structure and ground state.", "The gap of a halide in r²SCAN+rVV10 is typically 25 to 35% too narrow, by our tests."], "caution": "The crystal's structure or ground state is in some doubt; see the notes after the results.", "structure": {"cell": {"a": 5.492, "b": 10.362, "c": 5.52}, "sites": [["Be", "4a", 0, 0, 0.25], ["Br", "8j", 0.2185, 0.1162, 0]], "relaxed_in": "r²SCAN+rVV10", "starting_structure": "a measured one from the Crystallography Open Database"}, "values": {"has_imaginary_modes": false, "highest_frequency_cm-1": 611, "optical_frequencies_at_gamma_cm-1": [54, 97, 106, 108, 109, 114, 168, 170, 204, 381, 381, 427, 509, 520, 596], "frequencies_at_zone_boundary_cm-1": {"q = (1/2, 1/2, 0)": [28, 31, 32, 52, 86, 104, 108, 111, 112, 168, 171, 202, 381, 381, 427, 517, 551, 605], "q = (0, 0, 1) ≡ (0, 1, 0)": [31, 38, 46, 51, 96, 101, 103, 106, 108, 167, 173, 202, 380, 382, 427, 526, 560, 611], "q = (0, 1/2, 1/2)": [32, 32, 70, 70, 82, 82, 106, 106, 131, 131, 196, 196, 395, 395, 507, 507, 561, 561], "q = (1/2, 0, 1/2)": [46, 46, 63, 63, 75, 75, 105, 105, 133, 133, 196, 196, 394, 394, 526, 526, 540, 540]}, "dispersion_cm-1": {"(ζ, 0, 0)": {"ζ = 0": [0, 0, 0, 54, 97, 106, 108, 109, 114, 168, 170, 204, 381, 381, 427, 520, 552, 596], "ζ = 1/4*": [20, 25, 28, 44, 90, 108, 109, 110, 111, 168, 171, 203, 378, 381, 430, 517, 550, 599], "ζ = 1/2": [27, 29, 43, 43, 86, 108, 108, 110, 110, 168, 171, 202, 381, 381, 427, 523, 546, 605], "ζ = 3/4*": [31, 35, 41, 53, 92, 104, 105, 107, 109, 168, 173, 202, 380, 382, 428, 535, 545, 609], "ζ = 1": [31, 38, 46, 51, 96, 101, 103, 106, 108, 167, 173, 202, 380, 382, 427, 526, 560, 611]}, "(0, ζ, 0)": {"ζ = 0": [0, 0, 0, 54, 97, 106, 108, 109, 114, 168, 170, 204, 381, 381, 427, 509, 561, 596], "ζ = 1/4*": [12, 13, 17, 54, 97, 105, 107, 108, 113, 168, 171, 204, 381, 381, 427, 512, 561, 598], "ζ = 1/2": [21, 25, 31, 53, 96, 104, 105, 107, 111, 168, 172, 203, 380, 382, 427, 518, 560, 603], "ζ = 3/4*": [28, 34, 42, 52, 95, 102, 103, 106, 109, 167, 173, 202, 380, 382, 427, 524, 560, 609], "ζ = 1": [31, 38, 46, 51, 96, 101, 103, 106, 108, 167, 173, 202, 380, 382, 427, 526, 560, 611]}, "(0, 0, ζ)": {"ζ = 0": [0, 0, 0, 54, 97, 106, 108, 109, 114, 168, 170, 204, 381, 381, 509, 520, 548, 596], "ζ = 1/4*": [17, 21, 57, 62, 86, 86, 92, 125, 126, 142, 186, 202, 385, 388, 510, 513, 556, 581], "ζ = 1/2": [27, 36, 73, 73, 79, 79, 105, 108, 130, 131, 195, 196, 394, 395, 500, 521, 538, 579], "ζ = 3/4*": [38, 40, 61, 61, 82, 85, 92, 122, 123, 145, 185, 201, 386, 389, 473, 516, 542, 602], "ζ = 1": [31, 38, 46, 51, 96, 101, 103, 106, 108, 167, 173, 202, 380, 382, 427, 526, 560, 611]}}, "density_of_states": {"bin_width_cm-1": 40, "percent_of_modes": [9, 16, 18, 11, 9, 4, 0, 0, 0, 11, 1, 2, 6, 8, 4, 1]}, "mean_frequency_cm-1": 229, "mean_frequency_by_element_cm-1": {"Be": 461, "Br": 113}, "debye_temperature_of_the_mean_frequency_K": 439, "widest_gap_cm-1": 174, "branch_groups": [{"branches": 12, "range_cm-1": [0, 204], "kinetic_energy_percent": {"Br": 97}}, {"branches": 2, "range_cm-1": [378, 396], "kinetic_energy_percent": {"Be": 95}}, {"branches": 4, "range_cm-1": [427, 611], "kinetic_energy_percent": {"Be": 94}}], "zero_point_energy_meV_per_atom": 42.6, "vibrational_free_energy_meV_per_atom": {"50 K": 41, "100 K": 36, "200 K": 14, "298 K": -17, "600 K": -153, "1000 K": -390}, "vibrational_entropy_J_per_K_mol_atoms": {"50 K": 6.7, "100 K": 14.8, "200 K": 26.3, "298 K": 34.4, "600 K": 50.5, "1000 K": 62.9}, "isochoric_heat_capacity_J_per_K_mol_atoms": {"50 K": 9.1, "100 K": 14.1, "200 K": 19.1, "298 K": 21.6, "600 K": 24.0, "1000 K": 24.6}, "isochoric_specific_heat_at_298_K_J_per_g_K": 0.384, "mean_on_site_force_constant_N_per_m": {"Be": 120, "Br": 92}, "rms_displacement_along_one_axis_at_298_K_Å": {"Be": 0.16, "Br": 0.169}, "rms_displacement_along_one_axis_at_0_K_Å": {"Be": 0.074, "Br": 0.054}, "rms_displacement_by_axis_at_298_K_Å": {"Be": {"a": 0.177, "b": 0.171, "c": 0.128}, "Br": {"a": 0.183, "b": 0.178, "c": 0.143}}}, "measured": ["The measured highest Raman-active phonon that isn't an LO mode is 585 cm⁻¹, by Raman spectroscopy (Müller et al., Dalton Transactions, 2018).", "A measured frequency includes anharmonicity, which a harmonic one leaves out, and a mode that the measurement doesn't see can lie higher.", "Measured: heat capacity 23.1 J/(K·mol of atoms) (298 K).", "Measured: heat capacity 69.4 J/(mol K) (298 K).", "Measured: heat capacity 69.4 J/(mol K), or 23.1 J/(K·mol of atoms) (298 K).", "Measured: standard entropy 108 J/(mol K) (298 K).", "Measured: standard entropy 108 J/(mol K), or 36 J/(K·mol of atoms) (298 K)."], "ground_state": {"method": "r²SCAN+rVV10", "program": "dft", "energy_above_hull_meV_per_atom": 0, "magnetic_order": "none"}, "notes_on_the_results": {"notes": ["The optical frequencies at Γ are without the shift of the longitudinal modes, which takes none above the highest.", "The zone's boundary is listed only where a wave doubles the cell. The softest mode there has 95% of its kinetic energy on Br, and moves the atoms mostly along c.", "The remaining notes are on the crystal's structure and ground state.", "Learned potentials relaxed some other structures of this formula and put them higher, and DFT didn't calculate them, so one may still be lower."]}, "run_times": {"this_property": ["r²SCAN+rVV10 single point, 7 runs (6 atoms, 128 k-points): 8 to 16 s each on 4 vCPUs (AMD EPYC), summing to 91 s.", "r²SCAN+rVV10 single point, 50 runs: from 6 s (12 atoms, 64 k-points) to 35 s (24 atoms, 32 k-points) on 16 vCPUs, summing to 9.8 min.", "r²SCAN DFPT permittivity and Born charges with their ground state (6 atoms, 72 k-points, further k-points of its own for the field's response): 9 s on 4 vCPUs (AMD EPYC).", "phonopy, phonon spectrum and thermal properties from given force constants (6 atoms): 3 s on 4 vCPUs (AMD EPYC).", "phonopy, phonon density of states from given force constants (6 atoms): 2 s on 4 vCPUs (AMD EPYC).", "phonopy, phonon dispersion from given force constants (6 atoms): 2 s on 4 vCPUs (AMD EPYC).", "Together these used 2.7 vCPU-hours."]}}